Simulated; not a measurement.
{"subject": "Diffusion of one Rh adatom on Rh(111) with Mo in a quarter of its top layer", "series": ["Rh adatoms on Rh(111), with a solute in a quarter of its top layer, in which the solute changes"], "substrate": "The cell has Mo₄Rh₆₀ and one adatom, in 10.69 × 10.69 Å at 60°, and is 22.1 Å high. It was cut from the fcc crystal (a = 3.780 Å in PBEsol), with close-packed rows along x, and its lowest 32 atoms are held. The added element's arrangement is a chosen model, p(2×2), and wasn't compared with others, such as mixed, clustered or misfitted ones. The clean slab was relaxed in each semilocal method, also from one random shake, which found nothing lower by over 0.02 eV. No other reconstruction was tried, whatever the real face does.", "method": {"PBEsol": "Plane-wave PAW in the DFT code, with a cutoff of 420 eV (the middle of a smooth one), 3 × 3 k-points centred on Γ, Gaussian smearing of 0.15 eV extrapolated to zero, and a dipole correction. Sites and saddles were run without spin, unless a test of each found a lower magnetic state. Each site and saddle is converged to 0.03 eV/Å on DFT's own forces, and each saddle's DFT curvature along its path is negative or nearly zero, unless a doubt says otherwise. Forces had an SCF tolerance of 1e-6 eV an atom, which is looser than the default. Each energy had the default, and the program's search for lower electronic states. In a magnetic slab that search keeps the order of the slab's moments.", "r²SCAN+rVV10": "Converged in the same way at its own lattice constant (+0.2%), with a cutoff of 450 eV. Its points began at PBEsol's, and it had no search of its own for other sites or paths.", "RPBE": "Converged in the same way at its own lattice constant (+1.9%), with a cutoff of 420 eV. Its points began at PBEsol's, and it had no search of its own for other sites or paths.", "search": "The learned potential PET-MAD-S v1.6.0 and then PET-OMAD-S v1.0.0, corrected to this case's 23 PBEsol points, proposed the structures. From 9 unlike places it found 4 sites and traced 6 paths between sites, and 6 exchanges with one surface atom, of which DFT followed the lowest if it came within about 0.6 eV of the hops. Every energy here is DFT's, but which sites a saddle joins, and the stability of each point in other directions, rest on that corrected potential. An exchange that DFT didn't follow can still end far below the adatom's lowest site.", "left_out": "The energies have no zero-point or thermal part, and no spin–orbit coupling. The cell is neutral, and the surface has no defects but those named."}, "known_errors": ["No measurement on a strained, capped, alloyed or partly covered metal was compared. Against 87 measured barriers on flat faces, mostly of metals, r²SCAN+rVV10's median error is 26% (0.08 eV), more often too high than too low, which misses our mark of 20%. Between cases that share an adatom or a substrate and differ by over 0.1 eV, it has the right order in 169 of 186 pairs, with a mean error of 47% of the mean difference. The measurements have errors too, and those of different laboratories sometimes differ severalfold. On the 67 that all three have, the median errors are 25% in r²SCAN+rVV10, 26% in PBEsol and 19% in RPBE.", "Against 26 measured adsorption energies of metal atoms, nearly all on metals, r²SCAN+rVV10's median error is 26% (0.53 eV; always guessing the measured median gives 15%), and it binds too strongly in 21. That misses our mark of 10%.", "A harder search from other starts, begun on another potential, was made for 24 random cases of this sort. It changed none of 31 barriers by over 0.03 eV, and 2 more had a value in only one of the searches. Rearranged structures are only met by chance, and it met one over 0.1 eV below the usual search's lowest in 1 of those cases. In one its lowest site was 1.6 eV (20%) higher.", "In 15 random cases on flat metals, two more layers with a finer k-mesh and more vacuum changed barriers by a mean of 0.01 eV (2% of their mean size) and at most 0.03 eV, and adsorption energies by a mean of 0.04 eV (1% or less of their mean size) and at most 0.14 eV. In 1 case the larger cell gave no barrier. In one more the two cells' lowest sites were unlike structures, 2.8 eV apart.", "In 11 random cases on flat metals, a wider cell changed barriers by a mean of 0.01 eV (3% of their mean size) and at most 0.07 eV, and adsorption energies by a mean of 0.04 eV (1% of their mean size) and at most 0.11 eV. In one more the two cells' lowest sites were unlike structures, 1.1 eV apart."], "meanings": "An adsorption energy is from the clean slab and the free atom, and is negative where the atom binds. A barrier for hopping is the highest saddle on the lowest route that was found from the adatom's lowest site to a copy of it, less that site's energy. A structure counts as rearranged, and not as a site, if an atom of the slab has left its place, or if the adatom lies over 2 Å below where it would touch the slab from above (by covalent radii).", "doubts": ["Some of these results are doubtful; see the notes after them."], "energies_eV": {"barrier for hopping, in the easiest direction": {"PBEsol": 0.844, "r²SCAN+rVV10": 0.838, "RPBE": 0.854}, "adsorption energy": {"PBEsol": -5.806, "r²SCAN+rVV10": -5.043, "RPBE": -4.524}}, "agreement_between_methods": ["The barrier for hopping spans 0.016 eV among these 3 methods, or 2% of their mean size.", "The adsorption energy spans 1.282 eV among these 3 methods, or 25% of their mean size.", "They agree on the sign of each energy that more than one of them gives."], "rates_per_second": {"about": "At 25, 100, 250 and 400 °C, for crossing one copy of that saddle from the site that its barrier counts from, by transition-state theory with no tunnelling or recrossing. Every method takes PBEsol's prefactors, which treat the adatom alone, on a held slab, as a quantum harmonic oscillator. The prefactors haven't been checked against measurements, and an error of 0.1 eV in a barrier changes a rate 49-fold at 25 °C and 5.6-fold at 400 °C.", "hopping, in the easiest direction": {"prefactor": "2.4e12, 2.4e12, 2.4e12, 2.4e12 (from vibrations of 2.5, 3.0 and 6.3 THz at the site, and 3.4 and 5.9 THz across the saddle)", "PBEsol": "1.3e-2, 9.5e0, 1.8e4, 1.1e6", "r²SCAN+rVV10": "1.6e-2, 1.1e1, 2.0e4, 1.3e6", "RPBE": "8.8e-3, 7.0e0, 1.4e4, 9.6e5", "fastest_over_slowest": "1.9, 1.6, 1.4, 1.3"}}, "routes_in_PBEsol": {"barrier for hopping, in the easiest direction": "Routes of this height span the whole plane. On the corrected potential one of them has 4 moves, of 1.8, 1.8, 1.2 and 1.2 Å, and advances by (-5.3, 0.0) Å."}, "sites_and_saddles_in_PBEsol": {"lowest site": {"place": "0.3 Å from an hcp hollow (above an atom of the second layer)", "nearest_neighbours_A": "1 Mo at 2.27, 2 Rh at 2.54", "height_over_the_clean_slab's_outermost_atom_A": 1.8, "most_displaced_atom_of_the_slab": "Mo, by 0.15 Å", "adatom's_Bader_charge_e": -0.17, "adatom's_Hirshfeld_moment_muB": 0.0, "change_in_the_work_function_eV": -0.38, "atoms_around_the_adatom_A": "Rh 0.00 0.00 0.00; Mo 1.20 0.69 -1.79; Rh -0.27 -1.80 -1.77; Rh -1.69 0.66 -1.77; Rh 2.40 -1.70 -1.78; Rh -0.27 2.93 -1.78; Rh -2.96 -1.71 -1.79; Rh -0.24 -0.14 -3.93"}, "saddle of the hop": {"energy_over_the_lowest_site_eV": 0.844, "place": "0.2 Å from a bridge", "nearest_neighbours_A": "2 Rh at 2.41, 1 Rh at 2.76", "height_over_the_clean_slab's_outermost_atom_A": 1.92, "most_displaced_atom_of_the_slab": "Rh, by 0.09 Å", "adatom's_Bader_charge_e": -0.06, "adatom's_Hirshfeld_moment_muB": 0.0, "change_in_the_work_function_eV": -0.42, "adatom's_rough_share_of_the_motion_along_the_path": 0.9, "atoms_around_the_adatom_A": "Rh 0.00 0.00 0.00; Rh 0.89 -1.14 -1.92; Rh -0.55 1.34 -1.92; Rh -1.79 -1.03 -1.83; Mo 2.19 1.26 -1.93; Mo -0.48 -3.37 -1.98; Mo -3.16 1.27 -1.98; Rh 3.53 -1.06 -1.92; Rh 0.85 3.59 -1.92; Rh 0.87 0.50 -4.06"}, "other site 1": {"energy_over_the_lowest_site_eV": 0.762, "place": "an fcc hollow (above no atom of the second layer)", "nearest_neighbours_A": "3 Rh at 2.47", "height_over_the_clean_slab's_outermost_atom_A": 1.95, "most_displaced_atom_of_the_slab": "Rh, by 0.04 Å", "adatom's_Bader_charge_e": -0.03, "adatom's_Hirshfeld_moment_muB": 0.0, "change_in_the_work_function_eV": -0.43, "atoms_around_the_adatom_A": "Rh 0.00 0.00 0.00; Rh -1.36 -0.79 -1.91; Rh 0.00 1.57 -1.91; Rh 1.36 -0.79 -1.91; Mo -2.68 1.55 -2.01; Mo 0.00 -3.09 -2.01; Mo 2.68 1.55 -2.01"}}, "clean_surface": {"work_function_eV": {"PBEsol": 5.25, "r²SCAN+rVV10": 5.24, "RPBE": 4.92}, "top_layer's_d_band_centre_from_the_Fermi_level_eV": {"PBEsol": {"Mo": -0.64, "Rh": -1.93}}, "largest_Hirshfeld_moment_of_an_atom_muB": {"PBEsol": 0.0, "r²SCAN+rVV10": 0.47, "RPBE": 0.0}}, "free_atom": {"moment_muB": {"PBEsol": 3.0, "r²SCAN+rVV10": 3.0, "RPBE": 3.0}}, "notes_on_the_results": {"doubts": ["For the lowest site and saddle of the hop, the program warned in r²SCAN+rVV10 that it couldn't confirm the electronic state as the lowest.", "For the lowest site, the program warned in RPBE that it couldn't rule out a lower magnetic state.", "The clean slab is magnetic in r²SCAN+rVV10 (up to 0.47 μB on an atom), but not in PBEsol and RPBE. That magnetism may be an error of the functional, which its values then carry."]}, "run_times": ["r²SCAN+rVV10 relaxation of a bulk metal in the DFT code (1 atoms): 9 s on 8 vCPUs (AMD EPYC).", "r²SCAN+rVV10 relaxation of a clean slab (64 atoms): 3,822 s on 16 vCPUs (Intel Xeon).", "PBEsol relaxation of a bulk metal in the DFT code (1 atoms): 8 s on 8 vCPUs (AMD EPYC).", "PBEsol relaxation of a clean slab, 2 runs (64 atoms): 52 to 274 s each on 16 vCPUs (Intel Xeon).", "search for sites and paths on the learned potential PET-MAD-S v1.6.0 (65 atoms): 336 s on 8 vCPUs (AMD EPYC).", "PBEsol single points that steer the search in the DFT code, 7 runs (65 atoms): 45 to 153 s each on 16 vCPUs (AMD EPYC, Intel Xeon).", "search for sites and paths on the learned potential PET-OMAD-S v1.0.0, corrected to the DFT points so far, 3 runs (65 atoms): 93 to 106 s each on 8 vCPUs (AMD EPYC, Intel Xeon).", "PBEsol points that settle a minimum, and its search for lower states, in the DFT code, 2 runs (65 atoms): 191 to 194 s each on 16 vCPUs (AMD EPYC).", "PBEsol points that settle a saddle, and its search for lower states, in the DFT code, 2 runs (65 atoms): 327 to 348 s each on 16 vCPUs (AMD EPYC, Intel Xeon).", "PBEsol single point of a clean slab, with the search for lower states, in the DFT code (64 atoms): 316 s on 16 vCPUs (Intel Xeon).", "PBEsol states of a free atom in the DFT code (1 atoms): 15 s on 8 vCPUs (AMD EPYC).", "PBEsol single points for the adatom's vibrations in the DFT code, 2 runs (65 atoms): 114 to 290 s each on 16 vCPUs (AMD EPYC, Intel Xeon).", "r²SCAN+rVV10 single point of a clean slab, with the search for lower states, in the DFT code (64 atoms): 484 s on 16 vCPUs (AMD EPYC).", "r²SCAN+rVV10 states of a free atom in the DFT code (1 atoms): 35 s on 8 vCPUs (AMD EPYC).", "r²SCAN+rVV10 points that settle a minimum, and its search for lower states, in the DFT code (65 atoms): 929 s on 16 vCPUs (AMD EPYC).", "r²SCAN+rVV10 points that settle a saddle, and its search for lower states, in the DFT code (65 atoms): 758 s on 16 vCPUs (AMD EPYC).", "RPBE relaxation of a bulk metal in the DFT code (1 atoms): 8 s on 8 vCPUs (AMD EPYC).", "RPBE relaxation of a clean slab, 2 runs (64 atoms): 73 to 869 s each on 16 vCPUs (AMD EPYC, Intel Xeon).", "RPBE single point of a clean slab, with the search for lower states, in the DFT code (64 atoms): 591 s on 16 vCPUs (AMD EPYC).", "RPBE states of a free atom in the DFT code (1 atoms): 13 s on 8 vCPUs (AMD EPYC).", "RPBE points that settle a minimum, and its search for lower states, in the DFT code (65 atoms): 625 s on 16 vCPUs (AMD EPYC).", "RPBE points that settle a saddle, and its search for lower states, in the DFT code (65 atoms): 729 s on 16 vCPUs (Intel Xeon)."]}